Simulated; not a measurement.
{"formula": "ZnSnAsP", "space_group": "I2_12_12_1", "property": "electric field gradients and quadrupole couplings", "method": {"name": "r²SCAN", "program": "dft", "known_error": "In our tests on 74 crystals, 83 quadrupole couplings of various elements lay typically 10% from the measured ones, and within 25% four times in five, though small ones can be far off."}, "notes": ["The gradients are for atoms at rest. Vzz is the tensor's principal value of largest size. A coupling is the size of eQVzz/h, for the isotope's tabulated quadrupole moment Q (Stone, IAEA, INDC(NDS)-0833, 2021).", "Spin–orbit coupling is left out, which can move the gradients at and beside Sn. In our tests it moved some heavy elements' by next to nothing, and Bi's in Bi₂Se₃ by over half."], "structure": {"cell": {"a": 5.738, "b": 5.765, "c": 11.557}, "sites": [["Zn", "4c", 0, 0.25, 0.1164], ["Sn", "4c", 0, 0.25, 0.6237], ["As", "4a", 0.7791, 0, 0.25], ["P", "4b", 0.25, 0.0168, 0]], "relaxed_in": "r²SCAN", "starting_structure": "a calculated one, made by putting other elements into a structure from the Materials Project or the Crystallography Open Database and relaxing it with the learned potential PET-OMat"}, "values": {"sites": {"Zn": {"Vzz_1e21_V_per_m2": 1.54, "asymmetry": 0.78, "isotope": "67Zn", "quadrupole_coupling_size_MHz": 4.54, "highest_NQR_line_MHz": 1.25}, "Sn": {"Vzz_1e21_V_per_m2": -1.54, "asymmetry": 0.54}, "As": {"Vzz_1e21_V_per_m2": -16.8, "asymmetry": 0.59, "Vzz_axis": "at 31° to its shortest bond (to Zn)", "isotope": "75As", "quadrupole_coupling_size_MHz": 126, "highest_NQR_line_MHz": 66.6}, "P": {"Vzz_1e21_V_per_m2": -6.5, "asymmetry": 0.65}}}, "ground_state": {"method": "r²SCAN", "program": "dft", "energy_above_hull_meV_per_atom": 5, "magnetic_order": "none"}, "notes_on_the_results": {"notes": ["By Löwdin's projections, As's p orbital along the axis of Vzz holds 1.60 electrons, and the two across it 1.21 each on average. These counts move charge from anions to cations, so they compare only between sites with like neighbours, and to about 0.03 electron. They can explain a change of tens of percent in a gradient, but no smaller one.", "The remaining notes are on the crystal's structure and ground state.", "At its size, the gap in r²SCAN is typically 20 to 40% too narrow, by our tests, and can be under half the real one."]}, "run_times": {"this_property": ["r²SCAN single point with electric field gradients (8 atoms, 200 k-points): 9 s on 4 vCPUs (AMD EPYC).", "r²SCAN single point (8 atoms, 200 k-points): 35 s on 4 vCPUs (Intel Xeon).", "Together these used 2.9 vCPU-minutes."]}}